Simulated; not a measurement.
{"formula": "MgCoGe", "space_group": "Pnma", "property": "plasma frequency and Fermi velocity", "method": {"name": "r²SCAN", "program": "The DFT code and BoltzTraP2 26.3.1", "known_error": "In our tests on 28 metals, its plasma frequencies missed the measured ones by 13% in the median and were mostly too high, most of all in the magnets Fe and FeSn, at 1.7 and 2.6 times the measured."}, "notes": ["BoltzTraP2 interpolated the bands from 482 irreducible k-points. The sums over the Fermi surface are at 300 K, without spin–orbit coupling, averaged over magnetic domains. The plasma frequency is Drude's, unscreened. All electrons are taken to have one mean free path λ, which isn't calculated. Correlations that make electrons heavier are left out.", "These are the figures of the magnetic order that is given, and can change much with that order.", "The remaining notes are on the crystal's structure and ground state.", "r²SCAN puts the magnetic metals Cr, Fe and Co too low in energy beside many of their compounds, so one that has been made can seem unstable, most of all where that element is among its competing phases.", "r²SCAN can give a metal moments that are too large, or that the real one lacks, and can choose the wrong order."], "caution": "The crystal's structure or ground state is in some doubt; see the notes after the results.", "values": {"plasma_frequency_eV": 1.58, "rms_fermi_velocity_1e5_m_per_s": 2.01, "resistivity_times_mean_free_path_1e-16_ohm_m2": 43.0, "lowest_plasma_frequency_eV": 1.41, "highest_plasma_frequency_eV": 1.74, "resistivity_times_mean_free_path_along_best_axis_1e-16_ohm_m2": 38.6, "resistivity_times_mean_free_path_along_worst_axis_1e-16_ohm_m2": 51.9}, "structure": {"cell": {"a": 6.535, "b": 3.974, "c": 6.825}, "sites": [["Mg", "4c", 0.0018, 0.25, 0.1802], ["Co", "4c", 0.3561, 0.25, 0.9514], ["Ge", "4c", 0.2088, 0.25, 0.625]], "relaxed_in": "r²SCAN", "starting_structure": "a calculated one from the Open Quantum Materials Database"}, "ground_state": {"method": "r²SCAN", "program": "dft", "energy_above_hull_meV_per_atom": 16, "magnetic_order": "antiferromagnetic"}, "notes_on_the_results": {"notes": ["The plasma frequency is 1.74 eV along b, 1.58 along a and 1.41 along c, with a root mean square of 1.58. On their own k-mesh, these sums have 0.35 states per eV and atom at the Fermi level.", "The resistivity times λ is 38.6 × 10⁻¹⁶ Ω m² along b, 40.8 along a and 51.9 along c, with a harmonic mean of 43.0.", "The remaining notes are on the crystal's structure and ground state.", "The crystal's relaxation moved far from the starting structure.", "The crystal lies 16 meV per atom above another structure of this formula, one from the Materials Project in space group P4/nmm.", "In its magnetic order, a distortion strains the crystal by up to 0.2%, which is averaged out in the structure that is given."]}, "run_times": {"this_property": ["r²SCAN single point with band energies, 6 runs (24 atoms, 256 k-points, spin-polarised): from 54 s (bands at 70 k-points) to 2.7 min (bands at 241 k-points) on 16 vCPUs, summing to 11 min.", "BoltzTraP2, band interpolation and Boltzmann transport, 3 runs (24 atoms): from 4 s (16 bands, 70 irreducible k-points) to 7 s (18 bands, 482 irreducible k-points) on 4 vCPUs (AMD EPYC), summing to 16 s.", "Together these used 3.0 vCPU-hours."]}}